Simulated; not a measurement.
{"formula": "SrRhCuSb2", "space_group": "P4/nmm", "property": "orbital make-up of the electronic states", "method": {"name": "r²SCAN, with Löwdin's projections of the states", "program": "our DFT code", "known_error": "In our tests on 61 crystals, our DFT code and VASP agreed within 0.05 eV on a centre and 1 point on a share nine times in ten, but another choice of orbitals often changes a share by 10 to 60% of itself, and typically moves a centre by 0.1 eV, or by 0.3 for an early metal's d and 0.7 for a metal's p."}, "notes": ["Our DFT code projects the states on free atoms' orbitals, made orthogonal by Löwdin's method, and our own script averages over energy, so counts and shares are approximate.", "A shell's centre is the mean energy of the middle 80% of its filled states, over all its element's atoms, and its marks are the means around their 10% and 90% points. Its count includes its share of the bonds, so a formally empty shell has one too.", "Energies are from the Fermi level, and states are counted down to −12 eV, or −17 for Sb 5s and Sb 5p. A shell may have gaps between its marks, so its centre is a mean and needn't be a level. Weight in a distant band can pull a mark far out, and the centre too.", "Densities of states are of both spins, and are converged to about 5%, except beside narrow peaks and in dips. Those at the Fermi level are averaged over about 0.1 eV, so beside a steep edge they take in its tail.", "The rest of the states lies in shells that aren't named, such as most elements' outer s, or in no orbital, as between the atoms. Most metals' empty p shells aren't projected on, so their neighbours' counts and shares take in part of that weight.", "The empty d shell of Sr is projected on for the shares, and not for the counts.", "The d shell of Sr is wide enough to take in part of the neighbours' states, so its weight at the Fermi level can be too high.", "These states are calculated without spin–orbit coupling, which would split Sb 5p."], "values": {"filled_shells": {"Rh 4d": {"electrons_per_atom": 8.6, "centre_eV": -2.65, "lower_mark_eV": -4.7, "upper_mark_eV": -1.1}, "Cu 3d": {"electrons_per_atom": 9.8, "centre_eV": -2.94, "lower_mark_eV": -3.7, "upper_mark_eV": -2.0}, "Sb 5s": {"electrons_per_atom": 1.7, "centre_eV": -9.81, "lower_mark_eV": -11.3, "upper_mark_eV": -5.0}, "Sb 5p": {"electrons_per_atom": 3.8, "centre_eV": -3.31, "lower_mark_eV": -5.5, "upper_mark_eV": -0.7}}, "states_at_the_fermi_level_per_eV_per_atom": 0.42, "mean_states_per_eV_per_atom_in_ranges_from_the_fermi_level": {"−1.5 to 0 eV": 0.58, "−0.3 to 0 eV": 0.41, "0 to 0.3 eV": 0.37, "0 to 1.5 eV": 0.3}, "shares_at_the_fermi_level_percent": {"Sb 5p": 39, "Rh 4d": 30, "Sr 4d": 11, "Sb 5s": 7, "Cu 3d": 5, "the rest": 7}, "states_at_the_fermi_level_per_eV_per_atom_of_its_element": {"Sr 4d": 0.22, "Rh 4d": 0.63, "Cu 3d": 0.11, "Sb 5s": 0.073, "Sb 5p": 0.41}}, "structure": {"origin_choice": 2, "cell": {"a": 4.576, "c": 10.684}, "sites": [["Sr", "2c", 0.25, 0.25, 0.2422], ["Rh", "2c", 0.25, 0.25, 0.6199], ["Cu", "2a", 0.75, 0.25, 0], ["Sb", "2b", 0.75, 0.25, 0.5], ["Sb", "2c", 0.25, 0.25, 0.8671]], "relaxed_in": "r²SCAN", "starting_structure": "a calculated one from the Open Quantum Materials Database"}, "ground_state": {"method": "r²SCAN", "program": "our DFT code", "energy_above_hull_meV_per_atom": 47, "magnetic_order": "none"}, "notes_on_the_results": {"notes": ["Within 1.5 eV of the Fermi level the density of states, per eV and atom and averaged over about 0.1 eV, is highest (0.76) at the lower end of that range. Within 1.5 eV of the Fermi level it is lowest (0.23) at +1.30 eV."]}, "run_times": {"this_property": ["Our DFT code, r²SCAN single point with density of states, 2 runs (10 atoms, 256 k-points, 1,176-point k-mesh for the density of states): 22 to 28 s each on 16 vCPUs (AMD EPYC).", "Of these, the runs added for the analysis of the shells (methods run: r²SCAN) used 5.9 vCPU-minutes.", "Of these, the runs added for the analysis of the Fermi level (methods run: r²SCAN) used 7.5 vCPU-minutes.", "A calculation may also rest on runs that weren't added for it."]}}